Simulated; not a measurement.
{"formula": "Co2Ni8Zn", "space_group": "C2/m", "property": "plasma frequency and Fermi velocity", "method": {"name": "r²SCAN", "program": "The DFT code and BoltzTraP2 26.3.1", "known_error": "In our tests on 28 metals, its plasma frequencies missed the measured ones by 13% in the median and were mostly too high, most of all in the magnets Fe and FeSn, at 1.7 and 2.6 times the measured."}, "notes": ["BoltzTraP2 interpolated the bands from 11456 irreducible k-points. The sums over the Fermi surface are at 300 K, without spin–orbit coupling. The plasma frequency is Drude's, unscreened. All electrons are taken to have one mean free path λ, which isn't calculated. Correlations that make electrons heavier are left out.", "These are the figures of the magnetic order that is given, and can change much with that order.", "The remaining notes are on the crystal's structure and ground state.", "r²SCAN puts the magnetic metals Cr, Fe and Co too low in energy beside many of their compounds, so one that has been made can seem unstable, most of all where that element is among its competing phases.", "r²SCAN can give a metal moments that are too large, or that the real one lacks, and can choose the wrong order."], "structure": {"cell": {"a": 12.651, "b": 3.516, "c": 5.485, "beta": 104.46}, "sites": [["Co", "4i", 0.2708, 0, 0.3643], ["Ni", "4i", 0.0916, 0, 0.4584], ["Ni", "4i", 0.1836, 0, 0.909], ["Ni", "4i", 0.3619, 0, 0.8131], ["Ni", "4i", 0.452, 0, 0.2776], ["Zn", "2a", 0, 0, 0]], "relaxed_in": "r²SCAN", "starting_structure": "a calculated one from the Alexandria database"}, "values": {"plasma_frequency_eV": 5.4, "rms_fermi_velocity_1e5_m_per_s": 3.9, "resistivity_times_mean_free_path_1e-16_ohm_m2": 9.94, "lowest_plasma_frequency_eV": 5.18, "highest_plasma_frequency_eV": 5.52, "resistivity_times_mean_free_path_along_best_axis_1e-16_ohm_m2": 9.52, "resistivity_times_mean_free_path_along_worst_axis_1e-16_ohm_m2": 10.2, "spin_polarisation_of_current_percent": 78}, "ground_state": {"method": "r²SCAN", "program": "dft", "energy_above_hull_meV_per_atom": 19, "magnetic_order": "ferromagnetic"}, "notes_on_the_results": {"notes": ["The plasma frequency is 5.52 eV at 15° from a, 5.49 along b and 5.18 at 15° from the normal to the ab plane, with a root mean square of 5.40.", "The resistivity times λ is 9.52 × 10⁻¹⁶ Ω m² along b, 10.1 at 14° from a and 10.2 at 14° from the normal to the ab plane, with a harmonic mean of 9.94.", "The mean plasma frequency is 5.10 eV for the majority spin and 1.78 eV for the minority spin, which add in squares. In these sums the two spins have 0.15 and 0.64 states per eV and atom, with root-mean-square velocities of 8.40 and 1.43 × 10⁵ m/s. With one relaxation time, the current's spin polarisation is 78%, in favour of the majority spin."]}, "run_times": {"this_property": ["r²SCAN single point with band energies, 53 runs (11 atoms, 800 k-points, spin-polarised): from 35 s to 62 s (both of those: bands at 369 k-points) on 16 vCPUs (AMD EPYC), summing to 42 min.", "BoltzTraP2, band interpolation and Boltzmann transport, 3 runs (11 atoms, 19 bands): from 33 s (195 irreducible k-points) to 59 s (1,318 irreducible k-points) on 4 vCPUs (AMD EPYC), summing to 2.3 min.", "BoltzTraP2, band interpolation and Boltzmann transport, 2 runs (11 atoms, 20 bands): 74 s (3,958 irreducible k-points) and 7.4 min (11,456 irreducible k-points) on 32 vCPUs (AMD EPYC).", "Together these used 16 vCPU-hours."]}}